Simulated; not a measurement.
{"formula": "Fr2KAl3F12", "space_group": "R-3m", "property": "spin–orbit splittings at the band edges", "method": {"name": "r²SCAN with spin–orbit coupling", "program": "dft", "known_error": "In our tests on 11 semiconductors with no atom heavier than tellurium, r²SCAN's split-off energies were typically 5% under the measured ones (in Carrier and Wei, arXiv:cond-mat/0403409), while its gaps are usually too narrow, and its spin splittings have had only one test against measurement (Sakano et al., arXiv:1205.3005)."}, "notes": ["The bands, and so the gap, were made self-consistent with spin–orbit coupling, with no atom moved.", "The crystal has an inversion, which with time reversal keeps every level twofold, so no band's spins are split.", "The remaining notes are on the crystal's structure and ground state.", "Nearly all the compounds of Fr from which the hull is built are copies of like elements' compounds, so a missing competing phase is likelier than usual.", "The gap of a halide in r²SCAN is typically 25 to 35% too narrow, by our tests."], "structure": {"cell": {"a": 7.084, "c": 19.149}, "sites": [["Fr", "6c", 0, 0, 0.3829], ["K", "3a", 0, 0, 0], ["Al", "9d", 0.5, 0, 0.5], ["F", "18h", 0.1241, 0.8759, 0.1617], ["F", "18h", 0.1576, 0.8424, 0.7418]], "relaxed_in": "r²SCAN", "starting_structure": "a guess, made by putting other elements into another crystal's structure, with its cell estimated from like compounds, by learned potentials and a fit to DFT's volumes"}, "values": {"r²SCAN_gap_without_the_coupling_eV": 7.72, "r²SCAN_gap_with_the_coupling_eV": 7.68, "valence_top_at": "Γ", "conduction_bottom_at": "Γ", "valence_spin_splitting_meV": 0, "valence_spin_splitting_coefficient_α_eV_Å": 0, "conduction_spin_splitting_meV": 0, "conduction_spin_splitting_coefficient_α_eV_Å": 0}, "ground_state": {"method": "r²SCAN", "program": "dft", "energy_above_hull_meV_per_atom": 0, "magnetic_order": "none"}, "notes_on_the_results": {"notes": ["Without the coupling, neither edge is a threefold level that lies clear of the other bands, so no split-off energy is given."]}, "run_times": {"this_property": ["r²SCAN+SOC single point with band energies (18 atoms, 50 k-points, with a search for the band edges over many further k-points): 92 s on 16 vCPUs (AMD EPYC)."]}}